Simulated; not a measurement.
{"formula": "LiCoO2", "space_group": "R-3m", "property": "the optical frequencies, with the atoms that move in each", "method": {"name": "lattice dynamics at Γ, starting from the crystal as relaxed in PBE", "program": "our DFT code", "run_in": "PBE", "as_run": ["Our DFT code calculated the vibrations at Γ by perturbation theory in PBE, for the relaxed crystal."], "in_general": "The harmonic frequencies at the zone centre of the primitive cell are calculated in the ground state's own method and magnetic order, for a metal or an insulator. They leave out the longitudinal shift, anharmonicity and the rest of the zone, so they can't show that a crystal is stable. Against 15 or more crystals' measurements, r²SCAN's and HSE06's highest frequency was typically 2 or 3% off, more if soft. Our DFT code gives the force constants, or VASP the forces on displaced atoms, from which our own scripts take them. The scripts impose the crystal's symmetry and the acoustic sum rule, and find the modes."}, "notes": ["Our DFT code calculated the vibrations at Γ by perturbation theory in PBE, for the relaxed crystal."], "structure": {"cell": {"a": 2.849, "c": 14.019}, "sites": [["Li", "3a", 0, 0, 0], ["Co", "3b", 0, 0, 0.5], ["O", "6c", 0, 0, 0.239]], "relaxed_in": "PBE", "starting_structure": "a measured one from the Crystallography Open Database"}, "values": {"lowest_optical_vibration_at_Γ_in_cm⁻¹": 216, "highest_vibration_at_Γ_without_the_longitudinal_shift_in_cm⁻¹": 569}, "notes_on_the_results": {"notes": ["Optical vibrations at Γ in cm⁻¹, each with the element that has the largest share of its kinetic energy: 216 (×2, 93% Li), 360 (84% Li), 446 (×2, 100% O), 509 (×2, 65% O), 522 (52% O), 569 (100% O). In a polar crystal these are the transverse frequencies.", "Each element's frequency in cm⁻¹, if one of its atoms moved in every primitive cell, all in step, with the other atoms held, as a root mean square over sites and directions: Li 271, Co 312 and O 451. That leaves out the forces between an atom and its own copies, the nearest 2.8 Å away, so an atom that moved alone could be far faster. The root mean square of all the frequencies at Γ, with the three acoustic ones as zero, is 380 cm⁻¹."]}, "run_times": {"this_calculation": ["Our DFT code, PBE DFPT Γ-point phonons with their ground state (4 atoms, 864 k-points): 30 s on 4 vCPUs (Intel Xeon)."]}}